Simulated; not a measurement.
{"formula": "LaZnGaAl2", "space_group": "I-4m2", "property": "plasma frequency and Fermi velocity", "method": {"name": "r²SCAN", "program": "The DFT code and BoltzTraP2 26.3.1", "known_error": "In our tests on 28 metals, its plasma frequencies missed the measured ones by 13% in the median and were mostly too high, most of all in the magnets Fe and FeSn, at 1.7 and 2.6 times the measured."}, "notes": ["BoltzTraP2 interpolated the bands from 9666 irreducible k-points. The sums over the Fermi surface are at 300 K, without spin–orbit coupling. The plasma frequency is Drude's, unscreened. All electrons are taken to have one mean free path λ, which isn't calculated. Correlations that make electrons heavier are left out."], "values": {"plasma_frequency_eV": 3.6, "rms_fermi_velocity_1e5_m_per_s": 6.77, "resistivity_times_mean_free_path_1e-16_ohm_m2": 27.7, "lowest_plasma_frequency_eV": 2.67, "highest_plasma_frequency_eV": 3.99, "resistivity_times_mean_free_path_along_best_axis_1e-16_ohm_m2": 23.8, "resistivity_times_mean_free_path_along_worst_axis_1e-16_ohm_m2": 41.1}, "structure": {"cell": {"a": 4.392, "c": 10.587}, "sites": [["La", "2a", 0, 0, 0], ["Zn", "2c", 0, 0.5, 0.25], ["Ga", "2d", 0, 0.5, 0.75], ["Al", "4e", 0, 0, 0.379]], "relaxed_in": "r²SCAN", "starting_structure": "a calculated one from the Open Quantum Materials Database"}, "ground_state": {"method": "r²SCAN", "program": "dft", "energy_above_hull_meV_per_atom": 49, "magnetic_order": "none"}, "notes_on_the_results": {"notes": ["The plasma frequency is 3.99 eV in the ab plane and 2.67 along c, with a root mean square of 3.60. On their own k-mesh, these sums have 0.22 states per eV and atom at the Fermi level.", "The resistivity times λ is 23.8 × 10⁻¹⁶ Ω m² in the ab plane and 41.1 along c, with a harmonic mean of 27.7."]}, "run_times": {"this_property": ["r²SCAN single point with band energies, 7 runs (5 atoms, 512 k-points): from 9 s (bands at 89 k-points) to 28 s (bands at 320 k-points) on 4 vCPUs (AMD EPYC), summing to 2.2 min.", "r²SCAN single point with band energies, 6 runs (5 atoms, 512 k-points): from 7 s (bands at 444 k-points) to 34 s (bands at 3,222 k-points) on 16 vCPUs (AMD EPYC), summing to 2.3 min.", "BoltzTraP2, band interpolation and Boltzmann transport, 4 runs (5 atoms, 3 bands): from 6 s (89 irreducible k-points) to 13 s (1,224 irreducible k-points) on 4 vCPUs (Intel Xeon), summing to 33 s.", "BoltzTraP2, band interpolation and Boltzmann transport, 2 runs (5 atoms, 3 bands): 73 s (3,562 irreducible k-points) and 7.3 min (9,666 irreducible k-points) on 32 vCPUs (AMD EPYC).", "Together these used 5.4 vCPU-hours."]}}